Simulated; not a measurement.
{"film": "amorphous In–Ga–Zn oxide (In:Ga:Zn = 4:1:1)", "defect": "an oxygen vacancy", "method": "Plane-wave PAW DFT in VASP 6.6.1, with the potentials In_d, Ga_d_GW, Zn, O and H, at 450 eV, in a periodic amorphous cell of about 72 metal atoms, made self-consistent at the one k-point (¼, ¼, ¼). Each run begins with a rough one in PBEsol, which in a charged cell gives a BRMIX warning, as it starts from neutral atoms. Every run is a single point at a structure that r²SCAN relaxed in our DFT code, in a cell that a learned potential had quenched. A defect's structure is a minimum from a search about one site. It needn't be the lowest there, nor its charge the stable one. The cell has one defect for about 100 O, and a uniform background cancels any charge. Its O are matched to the perfect film's by the least movement, which also names any vacant site, and a distance from the defect is from the nearest of that site and its H. r²SCAN and LAK are meta-GGAs, and HSE06 is a screened hybrid. A hyperfine coupling, as ESR or ENDOR sees it, is between the cell's one unpaired electron and a nucleus, with the atoms at rest, scalar relativity and no spin–orbit coupling. It has an isotropic (Fermi contact) part and a dipolar one, and its principal values include both. The core's polarisation is included for O, and left out for the metals. The nuclear g-factors are 5.586 for ¹H, −0.758 for ¹⁷O, 1.231 for ¹¹⁵In, 1.344 for ⁶⁹Ga and 0.350 for ⁶⁷Zn, from PySCF's table. An atom's spin is that within its own sphere, so the atoms' spins add up to less than one, and H's small sphere holds only about 37% of a neutral H atom's. The spread is the share of the atoms over which the spin lies, by the participation ratio of their spins' sizes. The pattern's standard deviation is that in field of all the ESR lines together, resolved splittings included, from the couplings of all the cell's In, Ga and H, taken as those isotopes, over all directions, at a g of 2 and in a much greater field. It isn't one line's width, and where one nucleus gives most of it, ESR may see separate lines. In, Ga and Zn count as bonded to O within 2.65, 2.35 and 2.5 Å, and to H within 2.45, 2.2 and 2.25, and H to O within 1.3.", "film's_making": "The film is modelled by 7 cubic, periodic and stoichiometric cells of 174 atoms, with no surface and no hydrogen of their own. A learned potential cooled each from a melt, at 10 K/ps from 1,900 to 700 K, at no pressure. 1 more of this film's cells was dropped for beginning to crystallise. r²SCAN relaxed the cells to zero pressure, though a cube keeps a shear stress of about 1 GPa, and aged them: it put a vacancy (neutral, and +2) or a proton at each O, or a hydride beside each metal atom, relaxed, undid that and relaxed again, and kept any form that was over 0.04 eV lower with no O–O or metal–metal bond. A wider search can still find lower ones. A sputtered or ALD film isn't made so, and its structure may differ.", "known_errors": "Such a form is almost never the stable one, and many sites have none. Of about 2,100, 99% lay over the mean of the two neighbouring charges in HSE06, and a neutral H atom by 1.7 to 3.2 eV. In eight small radicals in r²SCAN, each element's largest principal values were on average within 3% of those of PySCF with all electrons. In another, whose spin lies in a p orbital of O, r²SCAN's isotropic part there was 50% too large, and HSE06's 4%. At a Zn with spin in its d shell, the core's term that is left out can exceed the isotropic coupling. In six defects' cells in r²SCAN, four k-points moved the largest isotropic coupling by at most 3%, though in three the gap closed, so a larger cell, which wasn't tried, might not hold the electron so. LAK's and HSE06's values are at r²SCAN's structure, and would differ at their own. No second code has repeated a film.", "lab_check": "Against the largest principal values at ten nuclei, of interstitial Zn in ZnSe, H in CaF₂, muonium in MgO and the radicals ZnH, GaO and InO, HSE06's median miss was 5%, with eight within 30%, which passes our bars of 15% and three quarters. r²SCAN's was 5%, and LAK's 6%. But the only Ga and In among them, in GaO and InO, were 46 and 68% too small in HSE06, 30 and 44% in r²SCAN, and 10 and 12% in LAK. We found no measured coupling of a vacancy, or in a film.", "series": "Hyperfine couplings: oxygen vacancies in amorphous In–Ga–Zn oxide (In:Ga:Zn = 4:1:1)", "cell": {"name": "cell 7, site 130", "atoms_with_no_defect": "In48 Ga12 Zn12 O102", "side_Å": 13.24, "film's_density_g/cm³": 6.37}, "charge": "+1", "metals_about_the_vacant_site_in_the_perfect_film": "In4", "atoms_within_4_Å_of_the_defect_or_described_below,_by_their_numbers_in_this_cell,_xyz_in_Å": "the vacant site: 0.00 0.00 0.00; In 4: -0.89 -1.49 -0.53; In 22: 1.38 0.70 -1.37; In 26: -0.97 1.51 1.33; O 138: 0.97 0.88 1.82; In 40: 1.91 -1.08 1.42; O 125: 0.73 -2.62 0.23; O 161: 0.77 2.58 -0.59; O 134: -2.39 -0.13 -1.43; O 110: 2.75 -0.52 -0.40; O 113: -2.01 0.21 2.50; O 153: 0.86 -0.01 -3.21; O 156: -2.62 -2.14 0.38; O 84: 0.46 -1.68 2.94; O 77: -2.32 2.57 0.03; O 151: -0.99 -2.41 -2.38; In 23: 1.79 2.79 1.44; Zn 68: -2.89 1.77 -1.75; Ga 51: -3.82 -0.94 -0.38; O 88: -0.41 3.50 1.83; In 29: 1.63 -3.82 -1.23", "about_this_form": ["The perfect film here is a lower form of the cell, to which the search for this defect led."], "electrons": "one more than O²⁻, OH⁻, H⁻ and H₂ need", "spin's_spread": {"r²SCAN": 0.069, "LAK": 0.063, "HSE06": 0.06}, "atom_with_the_most_spin_in_its_sphere": {"r²SCAN": "In 4", "LAK": "In 4", "HSE06": "In 4"}, "nuclei,_which_are_any_H_and_the_atoms_with_the_most_spin_or_contact_density": [{"nucleus": "¹¹⁵In of atom 4", "neighbours": "O at 2.06, 2.07, 2.12 and 2.22 Å; nearest metal Ga at 2.98 Å", "from_the_defect_Å": 1.81, "in_the_perfect_film": "O at 2.04, 2.04, 2.05, 2.11 and 2.30 Å; nearest metal Ga at 2.97 Å", "moved_from_there_Å": 0.25, "spin_in_s,_p_and_d": {"r²SCAN": "0.062 0.057 0.010", "LAK": "0.066 0.065 0.008", "HSE06": "0.073 0.058 0.011"}, "isotropic_coupling_MHz": {"r²SCAN": 1894, "LAK": 1907, "HSE06": 2033}, "principal_values_MHz": {"r²SCAN": [1831, 1833, 2017], "LAK": [1837, 1840, 2043], "HSE06": [1965, 1967, 2166]}}, {"nucleus": "¹⁷O of atom 134", "neighbours_(and_how_many_O_each_metal_has)": "Ga at 1.95 Å (4 O), Zn at 1.99 Å (4 O), In at 2.22 Å (4 O), In at 2.27 Å (6 O)", "from_the_defect_Å": 2.79, "in_the_perfect_film": "Ga at 1.93 Å (4 O), Zn at 1.98 Å (4 O), In at 2.18 Å (6 O), In at 2.30 Å (5 O)", "moved_from_there_Å": 0.15, "spin_in_s,_p_and_d": {"r²SCAN": "0.007 0.068 0.000", "LAK": "0.007 0.072 0.000", "HSE06": "0.007 0.066 0.000"}, "isotropic_coupling_MHz": {"r²SCAN": -58.5, "LAK": -62.4, "HSE06": -60.9}, "principal_values_MHz": {"r²SCAN": [-45.4, -45.6, -84.7], "LAK": [-49.4, -49.6, -88.2], "HSE06": [-47.8, -48.0, -86.8]}}, {"nucleus": "¹⁷O of atom 125", "neighbours_(and_how_many_O_each_metal_has)": "In at 2.10 Å (4 O), In at 2.12 Å (4 O), In at 2.27 Å (6 O), In at 2.36 Å (6 O)", "from_the_defect_Å": 2.73, "in_the_perfect_film": "In at 2.06 Å (4 O), In at 2.11 Å (5 O), In at 2.27 Å (6 O), In at 2.39 Å (7 O)", "moved_from_there_Å": 0.14, "spin_in_s,_p_and_d": {"r²SCAN": "0.007 0.064 0.000", "LAK": "0.007 0.066 0.000", "HSE06": "0.007 0.064 0.000"}, "isotropic_coupling_MHz": {"r²SCAN": -58.4, "LAK": -60.0, "HSE06": -61.5}, "principal_values_MHz": {"r²SCAN": [-46.0, -46.3, -82.8], "LAK": [-48.1, -48.5, -83.5], "HSE06": [-48.7, -49.0, -86.7]}}, {"nucleus": "¹¹⁵In of atom 22", "neighbours": "O at 2.05, 2.07, 2.12 and 2.26 Å; nearest metal Ga at 3.07 Å", "from_the_defect_Å": 2.07, "in_the_perfect_film": "O at 2.05, 2.10, 2.10, 2.15 and 2.30 Å; nearest metal Ga at 3.05 Å", "moved_from_there_Å": 0.04, "spin_in_s,_p_and_d": {"r²SCAN": "0.022 0.025 0.011", "LAK": "0.020 0.027 0.011", "HSE06": "0.024 0.026 0.011"}, "isotropic_coupling_MHz": {"r²SCAN": 657, "LAK": 596, "HSE06": 663}, "principal_values_MHz": {"r²SCAN": [619, 621, 730], "LAK": [554, 556, 677], "HSE06": [623, 625, 743]}}, {"nucleus": "¹¹⁵In of atom 26", "neighbours": "O at 2.03, 2.10, 2.12 and 2.15 Å; nearest metal In at 3.04 Å", "from_the_defect_Å": 2.24, "in_the_perfect_film": "O at 2.05, 2.11, 2.16, 2.17 and 2.22 Å; nearest metal In at 3.05 Å", "moved_from_there_Å": 0.13, "spin_in_s,_p_and_d": {"r²SCAN": "0.005 0.006 0.004", "LAK": "0.003 0.005 0.005", "HSE06": "0.006 0.007 0.004"}, "isotropic_coupling_MHz": {"r²SCAN": 148, "LAK": 88, "HSE06": 158}, "principal_values_MHz": {"r²SCAN": [137, 138, 169], "LAK": [76, 78, 110], "HSE06": [145, 147, 182]}}, {"nucleus": "¹¹⁵In of atom 29", "neighbours": "O at 2.03, 2.06, 2.10 and 2.14 Å; nearest metal Ga at 3.41 Å", "from_the_defect_Å": 4.33, "in_the_perfect_film": "O at 2.03, 2.06, 2.06 and 2.14 Å; nearest metal Ga at 3.39 Å", "moved_from_there_Å": 0.05, "spin_in_s,_p_and_d": {"r²SCAN": "0.002 0.001 0.000", "LAK": "0.002 0.001 0.000", "HSE06": "0.003 0.001 0.000"}, "isotropic_coupling_MHz": {"r²SCAN": 76.8, "LAK": 55.9, "HSE06": 70.2}, "principal_values_MHz": {"r²SCAN": [75.1, 75.2, 80.2], "LAK": [54.2, 54.3, 59.3], "HSE06": [68.3, 68.3, 74.0]}}], "ESR_pattern's_standard_deviation_mT": {"whole": {"r²SCAN": 206.9, "LAK": 205.7, "HSE06": 220.6}, "without_the_nucleus_that_adds_most": {"r²SCAN": 70.5, "LAK": 62.8, "HSE06": 71.1}}, "run_times": ["r²SCAN single point with spin, and hyperfine couplings, in VASP (173 atoms): 2,457 s on 16 vCPUs (AMD EPYC).", "LAK single point with spin, and hyperfine couplings, in VASP (173 atoms): 1,576 s on 16 vCPUs (Intel Xeon).", "HSE06 single point with spin, and hyperfine couplings, in VASP (173 atoms): 5,640 s on 32 vCPUs (Intel Xeon)."]}